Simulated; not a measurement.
{"formula": "KIrF6", "space_group": "R-3", "property": "shifts of the vibrations at Γ with pressure", "method": {"name": "harmonic modes at Γ, from force constants by displacements in r²SCAN, in cells with 2% less and more volume, with the shape and atoms relaxed, in the same magnetic order", "program": "The DFT code, with our own scripts for the modes and their slopes", "known_error": "We haven't tested a magnet's slopes against measurement, but in 14 insulators without moments, half of 62 measured slopes, all under 10 cm⁻¹ per GPa, were met within 0.4."}, "notes": ["A Grüneisen parameter is −d ln ν/d ln V, and a slope is that times the frequency over the bulk modulus, both at zero pressure and 0 K.", "In our tests, two codes' Grüneisen parameters differed by up to 0.15 for lines above 170 cm⁻¹, and mostly by up to 0.4 for those from 90 to 150, and none under 90 was compared. For a line near 90 cm⁻¹ that pressure softens fast, they were −5.9 and −4.4.", "Polar modes are taken at their transverse frequencies.", "The magnetic order lowers the symmetry, and so splits some lines. Their means are given.", "Wavevectors q are in the reciprocal axes of the conventional cell. After ≡ comes the shortest equivalent one.", "The values leave out spin–orbit coupling.", "The remaining notes are on the crystal's structure and ground state.", "The magnetic orders were compared without spin–orbit coupling, which is strong on Ir, and can change which is lowest.", "r²SCAN can choose the wrong magnetic order, or give one to a crystal that really has none."], "caution": "Some of these results are doubtful; see the notes after them.", "values": {"highest_mode_slope_cm-1_per_GPa": 4.3, "highest_mode_gruneisen_parameter": 0.13, "least_gruneisen_parameter_of_modes_from_50_cm-1": 0.09, "modes": [{"frequency_cm-1": 77, "symmetry": "Ag", "allowed_in": "Raman", "gruneisen_parameter": 4.8, "slope_cm-1_per_GPa": 18.5, "kinetic_energy_and_motion": "F 100%; turns IrF₆ groups"}, {"frequency_cm-1": 93, "symmetry": "Eu", "allowed_in": "infrared", "gruneisen_parameter": 3.6, "slope_cm-1_per_GPa": 16.6, "kinetic_energy_and_motion": "K 88%"}, {"frequency_cm-1": 96, "symmetry": "Eg", "allowed_in": "Raman", "gruneisen_parameter": 3.5, "slope_cm-1_per_GPa": 16.5, "kinetic_energy_and_motion": "F 100%; turns IrF₆ groups"}, {"frequency_cm-1": 108, "symmetry": "Au", "allowed_in": "infrared", "gruneisen_parameter": 3.0, "slope_cm-1_per_GPa": 16.5, "kinetic_energy_and_motion": "K 89%"}, {"frequency_cm-1": 198, "symmetry": "Ag", "allowed_in": "Raman", "gruneisen_parameter": 0.29, "slope_cm-1_per_GPa": 2.9, "kinetic_energy_and_motion": "F 100%; bends IrF₆ groups"}, {"frequency_cm-1": 220, "symmetry": "Au", "allowed_in": "infrared", "gruneisen_parameter": 0.38, "slope_cm-1_per_GPa": 4.2, "kinetic_energy_and_motion": "F 100%; bends IrF₆ groups"}, {"frequency_cm-1": 235, "symmetry": "Eg", "allowed_in": "Raman", "gruneisen_parameter": 0.61, "slope_cm-1_per_GPa": 7.2, "kinetic_energy_and_motion": "F 100%; bends IrF₆ groups"}, {"frequency_cm-1": 237, "symmetry": "Eu", "allowed_in": "infrared", "gruneisen_parameter": 0.4, "slope_cm-1_per_GPa": 4.8, "kinetic_energy_and_motion": "F 96%; bends IrF₆ groups"}, {"frequency_cm-1": 259, "symmetry": "Eu", "allowed_in": "infrared", "gruneisen_parameter": 0.16, "slope_cm-1_per_GPa": 2.0, "kinetic_energy_and_motion": "F 83%, Ir 17%; bends IrF₆ groups"}, {"frequency_cm-1": 282, "symmetry": "Au", "allowed_in": "infrared", "gruneisen_parameter": 0.23, "slope_cm-1_per_GPa": 3.3, "kinetic_energy_and_motion": "F 80%, Ir 20%; bends IrF₆ groups"}, {"frequency_cm-1": 496, "symmetry": "Eg", "allowed_in": "Raman", "gruneisen_parameter": 0.17, "slope_cm-1_per_GPa": 4.1, "kinetic_energy_and_motion": "F 100%; stretches Ir–F antisymmetrically"}, {"frequency_cm-1": 616, "symmetry": "Au", "allowed_in": "infrared", "gruneisen_parameter": 0.12, "slope_cm-1_per_GPa": 3.6, "kinetic_energy_and_motion": "F 82%, Ir 18%; stretches Ir–F antisymmetrically"}, {"frequency_cm-1": 623, "symmetry": "Eu", "allowed_in": "infrared", "gruneisen_parameter": 0.09, "slope_cm-1_per_GPa": 2.7, "kinetic_energy_and_motion": "F 83%, Ir 17%; stretches Ir–F antisymmetrically"}, {"frequency_cm-1": 661, "symmetry": "Ag", "allowed_in": "Raman", "gruneisen_parameter": 0.13, "slope_cm-1_per_GPa": 4.3, "kinetic_energy_and_motion": "F 100%; stretches Ir–F symmetrically"}], "bulk_modulus_GPa": 20, "percent_change_of_axes_for_1_percent_of_volume": {"a": 0.32, "c": 0.36}}, "structure": {"cell": {"a": 7.437, "c": 7.307}, "sites": [["K", "3a", 0, 0, 0], ["Ir", "3b", 0, 0, 0.5], ["F", "18f", 0.0632, 0.2295, 0.6524]], "relaxed_in": "r²SCAN", "starting_structure": "a calculated one from the Materials Cloud three-dimensional crystals database, as copied in the data set Massive Atomic Diversity"}, "ground_state": {"method": "r²SCAN", "program": "dft", "energy_above_hull_meV_per_atom": 0, "magnetic_order": "antiferromagnetic"}, "notes_on_the_results": {"notes": ["In frozen waves, with the same functional and other k-points, the mode nearest to the one at 496 cm⁻¹ lies at 606, so that frequency is doubtful.", "Its harmonic spectrum, by frozen waves, has a mode of 25i cm⁻¹ at q = (0, 0, 3/2) ≡ (0, 1, 1/2), so the crystal may distort at 0 K, and all of this is for the undistorted structure.", "The remaining notes are on the crystal's structure and ground state.", "In its magnetic order, a distortion strains the crystal by up to 1.6% and shifts atoms by up to 0.04 Å, which is averaged out in the structure that is given.", "Without a U, the gap in r²SCAN of a compound with moments on an open d shell can be several times too narrow.", "By the formula's charges, its Ir has four 5d electrons, and in an octahedron spin–orbit coupling usually leaves such an ion with no moment (J = 0). So the real crystal may well have no moments on Ir, and no order of them. In our tests K₂OsBr₆ and Ba₂YIrO₆ kept their moments even with the coupling, though both are really non-magnetic (Warzanowski et al., doi:10.1103/PhysRevB.108.125120, 2023; and Hammerath et al., arXiv:1707.06027, 2017)."]}, "run_times": {"this_property": ["r²SCAN relaxation in a fixed cell, 11 runs (16 atoms, 180 k-points, spin-polarised): from 24 s (2 steps) to 86 s (6 steps) on 16 vCPUs (AMD EPYC), summing to 9.7 min.", "r²SCAN finite-difference Γ-point phonons with their ground state, 3 runs (16 atoms, 180 k-points, spin-polarised): 19 to 20 min each on 16 vCPUs (Intel Xeon), summing to 58 min.", "Together these used 18 vCPU-hours."]}}